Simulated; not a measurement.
{"subject": "Diffusion of one Ni adatom on Au(111) under 3% of biaxial compression", "series": ["Adatoms on Au(111) under 3% of biaxial compression, in which the adatom changes", "Ni adatoms on Au(111), under strain, in which the biaxial strain changes"], "substrate": "The cell has Au₆₄ and one adatom, in 11.25 × 11.25 Å at 60°, and is 22.6 Å high. It was cut from the fcc crystal (a = 4.101 Å in r²SCAN+rVV10), with close-packed rows along x, and its lowest 32 atoms are held. The clean slab was relaxed in each semilocal method, also from one random shake, which found nothing lower by over 0.02 eV. No other reconstruction was tried, whatever the real face does.", "method": {"r²SCAN+rVV10": "Plane-wave PAW in the DFT code, with a cutoff of 510 eV (the middle of a smooth one), 3 × 3 k-points centred on Γ, Gaussian smearing of 0.15 eV extrapolated to zero, and a dipole correction. Spin is collinear, with a free moment. Each site and saddle is converged to 0.03 eV/Å on DFT's own forces, and each saddle's DFT curvature along its path is negative or nearly zero, unless a doubt says otherwise. Forces had an SCF tolerance of 1e-6 eV an atom, which is looser than the default. Each energy had the default, and the program's search for lower electronic states.", "PBEsol": "Converged in the same way at its own lattice constant (-0.4%), with a cutoff of 420 eV. r²SCAN+rVV10's points didn't give its barriers, so it had a search of its own, from those paths.", "RPBE": "Converged in the same way at its own lattice constant (+2.4%), with a cutoff of 420 eV. r²SCAN+rVV10's points didn't give its barriers, so it had a search of its own, from those paths.", "search": "The learned potential PET-OMat-S v1.0.0, corrected to this case's 35 r²SCAN+rVV10 points, proposed the structures. From 6 unlike places it found 2 sites and traced 2 paths between sites, and 4 exchanges with one surface atom, of which DFT followed the lowest if it came within about 0.6 eV of the hops. Every energy here is DFT's, but which sites a saddle joins, and the stability of each point in other directions, rest on that corrected potential. An exchange that DFT didn't follow can still end far below the adatom's lowest site.", "left_out": "The energies have no zero-point or thermal part, and no spin–orbit coupling. The cell is neutral, and the surface has no defects but those named."}, "known_errors": ["No measurement on a strained, capped, alloyed or partly covered metal was compared. Against 87 measured barriers on flat faces, mostly of metals, r²SCAN+rVV10's median error is 26% (0.08 eV), more often too high than too low, which misses our mark of 20%. Between cases that share an adatom or a substrate and differ by over 0.1 eV, it has the right order in 169 of 186 pairs, with a mean error of 47% of the mean difference. The measurements have errors too, and those of different laboratories sometimes differ severalfold. On the 67 that all three have, the median errors are 25% in r²SCAN+rVV10, 26% in PBEsol and 19% in RPBE.", "Against 26 measured adsorption energies of metal atoms, nearly all on metals, r²SCAN+rVV10's median error is 26% (0.53 eV; always guessing the measured median gives 15%), and it binds too strongly in 21. That misses our mark of 10%.", "A harder search from other starts, begun on another potential, was made for 24 random cases of this sort. It changed none of 31 barriers by over 0.03 eV, and 2 more had a value in only one of the searches. Rearranged structures are only met by chance, and it met one over 0.1 eV below the usual search's lowest in 1 of those cases. In one its lowest site was 1.6 eV (20%) higher.", "In 15 random cases on flat metals, two more layers with a finer k-mesh and more vacuum changed barriers by a mean of 0.01 eV (2% of their mean size) and at most 0.03 eV, and adsorption energies by a mean of 0.04 eV (1% or less of their mean size) and at most 0.14 eV. In 1 case the larger cell gave no barrier. In one more the two cells' lowest sites were unlike structures, 2.8 eV apart.", "In 11 random cases on flat metals, a wider cell changed barriers by a mean of 0.01 eV (3% of their mean size) and at most 0.07 eV, and adsorption energies by a mean of 0.04 eV (1% of their mean size) and at most 0.11 eV. In one more the two cells' lowest sites were unlike structures, 1.1 eV apart."], "meanings": "An adsorption energy is from the clean slab and the free atom, and is negative where the atom binds. A barrier for hopping is the highest saddle on the lowest route that was found from the adatom's lowest site to a copy of it, less that site's energy. A structure counts as rearranged, and not as a site, if an atom of the slab has left its place, or if the adatom lies over 2 Å below where it would touch the slab from above (by covalent radii).", "doubts": ["Some of these results are doubtful; see the notes after them."], "energies_eV": {"barrier for hopping, in the easiest direction": {"PBEsol": 0.1, "RPBE": 0.047}, "adsorption energy": {"r²SCAN+rVV10": -3.086, "PBEsol": -3.474, "RPBE": -2.505}}, "not_found": ["r²SCAN+rVV10 has no barrier for hopping in the easiest direction, as it didn't converge on a saddle at the top of the path.", "The adsorption energy in the rearranged structure isn't given in r²SCAN+rVV10, as a structure that it uses has a whole endless row of the surface slid along, which only so small a cell allows."], "agreement_between_methods": ["The barrier for hopping spans 0.053 eV among these 2 methods, or 72% of their mean size.", "The adsorption energy spans 0.969 eV among these 3 methods, or 32% of their mean size.", "They agree on the sign of each energy that more than one of them gives."], "rates_per_second": {"about": "At 25, 100, 250 and 400 °C, for crossing one copy of that saddle from the site that its barrier counts from, by transition-state theory with no tunnelling or recrossing. The prefactors haven't been checked against measurements, and an error of 0.1 eV in a barrier changes a rate 49-fold at 25 °C and 5.6-fold at 400 °C.", "hopping, in the easiest direction": {"prefactor": "6.2e12, 7.8e12, 1.1e13, 1.4e13 (assumed to be kT/h, so these rates may be tenfold off or more)", "note": "The barrier is under 3 kT from 25 °C in RPBE, and from 250 °C in PBEsol. The motion is then no longer by separate hops, and the rate is only a scale.", "PBEsol": "1.3e11, 3.5e11, 1.2e12, 2.5e12", "RPBE": "1.0e12, 1.8e12, 3.8e12, 6.2e12", "fastest_over_slowest": "7.9, 5.2, 3.2, 2.5"}}, "sites_and_saddles_in_r²SCAN+rVV10": {"lowest site": {"place": "an fcc hollow (above no atom of the second layer)", "nearest_neighbours_A": "3 Au at 2.48", "height_over_the_clean_slab's_outermost_atom_A": 1.82, "most_displaced_atom_of_the_slab": "Au, by 0.06 Å", "adatom's_Bader_charge_e": 0.44, "adatom's_Hirshfeld_moment_muB": 1.2, "cell's_moment_muB": 1.17, "change_in_the_work_function_eV": -0.53, "atoms_around_the_adatom_A": "Ni 0.00 0.00 0.00; Au -1.45 -0.84 -1.83; Au 0.00 1.68 -1.83; Au 1.46 -0.84 -1.83; Au -2.82 1.63 -1.80; Au 0.00 -3.26 -1.80; Au 2.83 1.63 -1.80"}, "other site 1": {"energy_over_the_lowest_site_eV": 0.032, "place": "an hcp hollow (above an atom of the second layer)", "nearest_neighbours_A": "3 Au at 2.49", "height_over_the_clean_slab's_outermost_atom_A": 1.84, "most_displaced_atom_of_the_slab": "Au, by 0.05 Å", "adatom's_Bader_charge_e": 0.45, "adatom's_Hirshfeld_moment_muB": 1.2, "cell's_moment_muB": 1.11, "change_in_the_work_function_eV": -0.53, "atoms_around_the_adatom_A": "Ni 0.00 0.00 0.00; Au -1.45 0.84 -1.84; Au 0.00 -1.68 -1.84; Au 1.45 0.84 -1.84; Au -2.82 -1.63 -1.80; Au 0.00 3.26 -1.80; Au 2.83 -1.63 -1.80"}, "rearranged structure": {"energy_over_the_lowest_site_eV": -0.027, "nearest_neighbours_A": "3 Au at 2.48", "height_over_the_clean_slab's_outermost_atom_A": 1.84, "most_displaced_atom_of_the_slab": "Au, by 1.69 Å, with its neighbours 1 Ni at 2.48, 2 Au at 2.78, 2 Au at 2.82, 2 Au at 2.91, 1 Au at 2.95, 2 Au at 3.03 Å", "adatom's_Bader_charge_e": 0.45, "adatom's_Hirshfeld_moment_muB": 1.2, "cell's_moment_muB": 1.26, "change_in_the_work_function_eV": -0.51, "atoms_around_the_adatom_A": "Ni 0.00 0.00 0.00; Au 1.45 0.84 -1.83; Au 0.00 -1.68 -1.83; Au -1.46 0.84 -1.82; Au 2.82 -1.63 -1.78; Au 0.00 3.26 -1.78; Au -2.83 -1.63 -1.79"}}, "in_the_other_searches": {"PBEsol": {"lowest site": {"place": "an fcc hollow (above no atom of the second layer)", "nearest_neighbours_A": "3 Au at 2.45", "size_of_the_adatom's_moment_muB": 0.51}, "saddle of the easiest hop": {"place": "a bridge", "nearest_neighbours_A": "2 Au at 2.42, 1 Au at 2.67", "size_of_the_adatom's_moment_muB": 0.51}}, "RPBE": {"lowest site": {"place": "an fcc hollow (above no atom of the second layer)", "nearest_neighbours_A": "3 Au at 2.52", "size_of_the_adatom's_moment_muB": 0.81}, "saddle of the easiest hop": {"place": "0.3 Å from a bridge", "nearest_neighbours_A": "2 Au at 2.49, 1 Au at 2.63", "size_of_the_adatom's_moment_muB": 0.77}}}, "clean_surface": {"work_function_eV": {"r²SCAN+rVV10": 5.29, "PBEsol": 5.27, "RPBE": 5.06}, "top_layer's_d_band_centre_from_the_Fermi_level_eV": {"r²SCAN+rVV10": {"Au": -3.7}}}, "free_atom": {"moment_muB": {"r²SCAN+rVV10": 2.0, "PBEsol": 2.0, "RPBE": 2.0}}, "notes_on_the_results": {"doubts": ["The search met a structure in which the atom has gone beneath the surface, or displaced or reacted with its atoms, and which is 0.03 eV lower in r²SCAN+rVV10 and 0.03 eV lower in RPBE. So any barriers are those of a metastable adatom, and the barrier to that structure, which wasn't calculated, may be lower.", "At the rearranged structure an atom far from the adatom has moved by 1.6 Å, so its energy probably depends on the cell's size."]}, "run_times": ["r²SCAN+rVV10 relaxation of a bulk metal in the DFT code (1 atoms): 8 s on 8 vCPUs (AMD EPYC).", "r²SCAN+rVV10 relaxation of a clean slab (64 atoms): 347 s on 16 vCPUs (AMD EPYC).", "search for sites and paths on the learned potential PET-OMat-S v1.0.0 (65 atoms): 135 s on 8 vCPUs (AMD EPYC).", "r²SCAN+rVV10 single points that steer the search in the DFT code, 7 runs (65 atoms): 19 to 39 s each on one H100.", "search for sites and paths on the learned potential PET-OMat-S v1.0.0, corrected to the DFT points so far, 8 runs (65 atoms): 48 to 346 s each on 8 vCPUs (AMD EPYC, Intel Xeon).", "r²SCAN+rVV10 points that settle a minimum, and its search for lower states, in the DFT code, 3 runs (65 atoms): 51 to 61 s each on one H100.", "r²SCAN+rVV10 points that settle a saddle, and its search for lower states, in the DFT code, 2 runs (65 atoms): 472 to 584 s each on one H100.", "r²SCAN+rVV10 single point of a clean slab, with the search for lower states, in the DFT code (64 atoms): 465 s on 16 vCPUs (AMD EPYC).", "r²SCAN+rVV10 states of a free atom in the DFT code (1 atoms): 150 s on 8 vCPUs (AMD EPYC).", "PBEsol relaxation of a bulk metal in the DFT code (1 atoms): 7 s on 8 vCPUs (AMD EPYC).", "PBEsol relaxation of a clean slab, 2 runs (64 atoms): 80 to 748 s each on 16 vCPUs (Intel Xeon).", "PBEsol single point of a clean slab, with the search for lower states, in the DFT code (64 atoms): 280 s on 16 vCPUs (AMD EPYC).", "PBEsol states of a free atom in the DFT code (1 atoms): 58 s on 8 vCPUs (AMD EPYC).", "PBEsol points that settle a minimum, and its search for lower states, in the DFT code, 3 runs (65 atoms): 24 to 31 s each on one H100.", "PBEsol single points that steer the search in the DFT code, 6 runs (65 atoms): 10 to 24 s each on one H100.", "search for sites and paths on the learned potential PET-OMAD-S v1.0.0, corrected to the DFT points so far, 2 runs (65 atoms): 105 to 247 s each on 8 vCPUs (AMD EPYC).", "PBEsol points that settle a saddle, and its search for lower states, in the DFT code (65 atoms): 48 s on one H100.", "RPBE relaxation of a bulk metal in the DFT code (1 atoms): 7 s on 8 vCPUs (AMD EPYC).", "RPBE relaxation of a clean slab, 2 runs (64 atoms): 30 to 313 s each on 16 vCPUs (Intel Xeon).", "RPBE single point of a clean slab, with the search for lower states, in the DFT code (64 atoms): 246 s on 16 vCPUs (Intel Xeon).", "RPBE states of a free atom in the DFT code (1 atoms): 18 s on 8 vCPUs (AMD EPYC).", "RPBE points that settle a minimum, and its search for lower states, in the DFT code, 3 runs (65 atoms): 25 to 27 s each on one H100.", "RPBE single points that steer the search in the DFT code, 2 runs (65 atoms): 17 to 19 s each on one H100.", "RPBE points that settle a saddle, and its search for lower states, in the DFT code (65 atoms): 32 s on one H100."]}